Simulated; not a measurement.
{"formula": "YPdSn", "space_group": "P-62m", "property": "Mössbauer parameters", "of": {"nucleus": "119Sn"}, "method": {"name": "r²SCAN", "program": "dft", "known_error": "In our tests its isomer shifts missed 27 measured ones by 0.12 mm/s on average, and its splittings were typically a quarter off, and too large for tin(II)."}, "notes": ["The parameters are for atoms at rest. Velocities are for the γ ray of 23.87 keV. The splitting has the sign of eQVzz, for the excited level's tabulated quadrupole moment Q of −132 mb (Stone, IAEA, INDC(NDS)-0833, 2021). A site's number counts its element's sites in the structure's order.", "The isomer shift is against CaSnO₃ or SnO₂, from the density at the nucleus by a straight line that is fitted to the measured shifts of 27 sites. How well it ranks similar crystals hasn't been tested.", "Spin–orbit coupling is left out, which can move the gradients at and beside Sn. In our tests it moved some heavy elements' by next to nothing, and Bi's in Bi₂Se₃ by over half.", "The remaining notes are on the crystal's structure and ground state.", "A crystal with this formula and space group has been made, but this one began from another, predicted structure, and needn't have the same arrangement of atoms."], "caution": "The crystal's structure or ground state is in some doubt; see the notes after the results.", "values": {"sites": {"Sn1": {"isomer_shift_mm_per_s": 1.72, "quadrupole_splitting_mm_per_s": 0.28, "Vzz_1e21_V_per_m2": -3.35, "asymmetry": 0, "Vzz_axis": "along c"}, "Sn2": {"isomer_shift_mm_per_s": 1.77, "quadrupole_splitting_mm_per_s": 1.24, "Vzz_1e21_V_per_m2": -14.9, "asymmetry": 0, "Vzz_axis": "along c"}}, "mean_isomer_shift_mm_per_s": 1.75}, "structure": {"cell": {"a": 7.205, "c": 4.404}, "sites": [["Y", "3f", 0.4299, 0, 0], ["Pd", "3g", 0.7588, 0, 0.5], ["Sn", "1a", 0, 0, 0], ["Sn", "2d", "1/3", "2/3", 0.5]], "relaxed_in": "r²SCAN", "starting_structure": "a calculated one from the Open Quantum Materials Database"}, "ground_state": {"method": "r²SCAN", "program": "dft", "energy_above_hull_meV_per_atom": 99, "magnetic_order": "none"}, "notes_on_the_results": {"notes": ["By Löwdin's projections, Sn1's valence shell holds 1.38 s and 3.07 p electrons, of which the p orbital along the axis of Vzz holds 1.03 electrons, and the two across it 1.02 each on average; Sn2's valence shell holds 1.32 s and 3.20 p electrons, of which the p orbital along the axis of Vzz holds 1.15 electrons, and the two across it 1.03 each on average. These counts move charge from anions to cations, so they compare only between sites with like neighbours, and to about 0.03 electron. In our tests an imbalance of under 0.2 electron followed the gradient poorly. In a few test crystals an s electron was worth about +3.6 mm/s of shift, and a p electron −0.4.", "The remaining notes are on the crystal's structure and ground state.", "The crystal lies 99 meV per atom above another structure of this formula, one from the Materials Project in space group Pnma."]}, "run_times": {"this_property": ["r²SCAN single point with electric field gradients (9 atoms, 2,736 k-points): 45 s on 16 vCPUs (Intel Xeon).", "r²SCAN single point with electric field gradients (9 atoms, 1,215 k-points): 75 s on 4 vCPUs (Intel Xeon).", "r²SCAN single point (9 atoms, 539 k-points): 56 s on 4 vCPUs (Intel Xeon).", "Together these used 21 vCPU-minutes."]}}